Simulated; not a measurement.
{"formula": "Sc2HfAg", "space_group": "P4/mmm", "property": "plasma frequency and Fermi velocity", "method": {"name": "r²SCAN", "program": "The DFT code and BoltzTraP2 26.3.1", "known_error": "In our tests on 28 metals, its plasma frequencies missed the measured ones by 13% in the median and were mostly too high, most of all in the magnets Fe and FeSn, at 1.7 and 2.6 times the measured."}, "notes": ["BoltzTraP2 interpolated the bands from 550 irreducible k-points. The sums over the Fermi surface are at 300 K, without spin–orbit coupling. The plasma frequency is Drude's, unscreened. All electrons are taken to have one mean free path λ, which isn't calculated. Correlations that make electrons heavier are left out."], "values": {"plasma_frequency_eV": 3.78, "rms_fermi_velocity_1e5_m_per_s": 3.5, "resistivity_times_mean_free_path_1e-16_ohm_m2": 12.9, "lowest_plasma_frequency_eV": 2.9, "highest_plasma_frequency_eV": 4.15, "resistivity_times_mean_free_path_along_best_axis_1e-16_ohm_m2": 10.9, "resistivity_times_mean_free_path_along_worst_axis_1e-16_ohm_m2": 20.4}, "structure": {"cell": {"a": 3.211, "c": 8.351}, "sites": [["Sc", "2g", 0, 0, 0.2658], ["Hf", "1c", 0.5, 0.5, 0], ["Ag", "1d", 0.5, 0.5, 0.5]], "relaxed_in": "r²SCAN", "starting_structure": "a calculated one from the Alexandria database"}, "ground_state": {"method": "r²SCAN", "program": "dft", "energy_above_hull_meV_per_atom": 46, "magnetic_order": "none"}, "notes_on_the_results": {"notes": ["The plasma frequency is 4.15 eV in the ab plane and 2.90 along c, with a root mean square of 3.78. On their own k-mesh, these sums have 0.96 states per eV and atom at the Fermi level.", "The resistivity times λ is 10.9 × 10⁻¹⁶ Ω m² in the ab plane and 20.4 along c, with a harmonic mean of 12.9."]}, "run_times": {"this_property": ["r²SCAN single point with band energies, 5 runs (4 atoms, 486 k-points): from 9 s (bands at 93 k-points) to 16 s (bands at 550 k-points) on 4 vCPUs (AMD EPYC), summing to 68 s.", "BoltzTraP2, band interpolation and Boltzmann transport, 3 runs (4 atoms, 5 bands): from 4 s (93 irreducible k-points) to 7 s (234 irreducible k-points) on 4 vCPUs (AMD EPYC), summing to 17 s.", "Together these used 5.7 vCPU-minutes."]}}